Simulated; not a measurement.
{"formula": "Cd4BeTe5", "space_group": "I-4", "property": "relaxed structure and formation energy", "method": {"name": "r²SCAN+rVV10", "program": "dft", "known_error": "On compounds with a large volume per atom in our tests, it missed measured formation enthalpies by 0.06 eV per atom and volumes by 1.7% on average. Its competing phases and elements may have used any of our builds. Put on one zero, their energies agreed within 0.13 meV per atom in nine of ten, but about one magnetic run in fifty ended in another state."}, "notes": ["A learned potential took the relaxation's first steps, and DFT finished it. No distortion of lower symmetry was looked for, except any that an order of spins or orbitals brings, so the crystal may be unstable against one.", "The values with spin–orbit coupling rest on a further run, with no atom moved. All the others leave it out.", "The hull is built from a list of measured and predicted phases of these elements, in the same method. Most of those were relaxed by a learned potential and then loosely by DFT, which in a few left the potential's cell as it was.", "A label such as Te1 counts that element's sites, in the structure's order.", "The formation energy is relative to hcp Cd, hcp Be and trigonal Te.", "Our list of phases has no other structure of this formula, so none was compared.", "The gap in r²SCAN+rVV10 is typically 20 to 30% too narrow, by our tests.", "With spin–orbit coupling a gap in r²SCAN+rVV10 is usually too narrow, so it needn't be nearer the real one than the gap without."], "values": {"formation_energy_eV_per_atom": -0.495, "energy_above_hull_meV_per_atom": 11, "cohesive_energy_eV_per_atom": 2.67, "band_gap_eV": 1.59, "gap_is_direct": true, "least_direct_gap_eV": 1.59, "density_g_per_cm3": 5.75, "volume_Å3_per_atom": 31.66, "magnetic_order": "none", "formation_energy_with_spin_orbit_eV_per_atom": -0.486, "band_gap_with_spin_orbit_eV": 1.33, "least_direct_gap_with_spin_orbit_eV": 1.33, "dimensions_of_bonding": 3, "is_polar": false, "nearest_neighbours_Å": {"Be–Te": 2.46, "Cd–Te": 2.81}, "neighbours": {"Cd": "4 Te (1 at 2.81, 2 at 2.82 and 1 at 2.83 Å) [CdTe₄ tetrahedron, angles 104 to 114°]", "Be": "4 Te at 2.46 Å [BeTe₄ tetrahedron]", "Te1": "4 Cd at 2.81 Å", "Te2": "1 Be at 2.46 Å and 3 Cd (2 at 2.82 and 1 at 2.83 Å)"}, "lowest_mixture_of_other_formulas": [{"formula": "CdTe", "space_group": "F-43m", "share_of_atoms": 0.8, "formation_energy_eV_per_atom": -0.517, "structure_is_from": "the Materials Project"}, {"formula": "BeTe", "space_group": "F-43m", "share_of_atoms": 0.2, "formation_energy_eV_per_atom": -0.461, "structure_is_from": "the Materials Project"}], "energy_above_that_mixture_meV_per_atom": 11}, "structure": {"cell": {"a": 9.977, "c": 6.362}, "sites": [["Cd", "8g", 0.1027, 0.2914, 0.4993], ["Be", "2a", 0, 0, 0], ["Te", "2c", 0, 0.5, 0.25], ["Te", "8g", 0.0872, 0.817, 0.7801]], "relaxed_in": "r²SCAN+rVV10", "before_relaxation": {"source": "a calculated one, made by putting other elements into a structure from the Materials Project or the Crystallography Open Database and relaxing it with the learned potential PET-OMat", "space_group": "I-4", "cell": {"a": 10.141, "c": 6.422}, "sites": [["Cd", "8g", 0.1031, 0.2917, 0.4996], ["Be", "2a", 0, 0, 0], ["Te", "2c", 0, 0.5, 0.25], ["Te", "8g", 0.0866, 0.8181, 0.7807]]}}, "notes_on_the_results": {"notes": ["Through its 4 Te, Cd shares corners with 9 Cd (Cd–Te–Cd 101 to 111°) and 3 Be. Through its 4 Te, Be shares corners with 12 Cd.", "No moments survive from a start with parallel spins.", "The band gap is direct, at Γ."]}, "run_times": {"relaxation_and_ground_state": ["The learned potential PET-MAD, first guess at the structure, which DFT may not use (10 atoms): 17 s on 4 vCPUs (Intel Xeon).", "r²SCAN+rVV10 single point, 3 runs (10 atoms): from 7 s (3×3×3 k-mesh) to 24 s (160 k-points) on 4 vCPUs, summing to 49 s.", "r²SCAN+rVV10 relaxation (10 atoms, 32 k-points, 4 steps): 17 s on 4 vCPUs (Intel Xeon).", "r²SCAN+rVV10 single point with band energies (10 atoms, 32 k-points, bands at 45 k-points): 14 s on 16 vCPUs (AMD EPYC).", "r²SCAN+rVV10 single point with band energies (10 atoms, 32 k-points, bands at 3 k-points): 6 s on 4 vCPUs (AMD EPYC 9R45).", "r²SCAN+rVV10+SOC single point with band energies (10 atoms, 3×3×3 k-mesh, bands at 9 k-points): 40 s on 4 vCPUs (Intel Xeon 6975P-C).", "r²SCAN+rVV10+SOC single point with band energies (10 atoms, 3×3×3 k-mesh, with a search for the band edges over many further k-points): 8 s on 16 vCPUs (AMD EPYC).", "Together these used 14 vCPU-minutes."]}}